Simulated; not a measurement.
{"formula": "Ag2CdGeTe2Se2", "space_group": "C2", "property": "large polarons", "method": {"name": "r²SCAN+rVV10, by Fröhlich's model and Feynman's solution of it, from the band masses, the Born charges and the vibrations at Γ, with the response to a field in r²SCAN", "program": "dft", "known_error": "In our tests on six simple semiconductors and halides, the electrons' coupling lay within 20% of the value that follows from measurements in five (listed by Devreese, arXiv:cond-mat/0004497) and was half of it in CuCl (whose measured phonon we took from memory), and holes, edges of d or f bands and compounds of Pb, Bi or Po weren't tested."}, "notes": ["Spin–orbit coupling is left out. Where an edge is made of the levels of Te or Se, other than s levels, it can change that carrier's mass severalfold, and the other values change with the mass.", "Masses are in electron masses, at the polar phonons' energy from each band edge, and α is the Fröhlich coupling. The model leaves out short-range forces, which can trap a carrier whatever its α.", "Here k is in the reciprocal vectors of the cell that is given.", "The remaining notes are on the crystal's structure and ground state.", "The ground state's two gaps alone don't show whether spin–orbit coupling has inverted the bands.", "r²SCAN+rVV10 puts Cu's and Ag's filled d levels too high, so such a compound's gap is typically 0.6 to 1.1 eV too narrow, and can close.", "With spin–orbit coupling a gap in r²SCAN+rVV10 is usually too narrow, unless the bands are inverted, so it needn't be nearer the real one than the gap without."], "caution": "Some of these results are doubtful; see the notes after them.", "structure": {"cell": {"a": 13.625, "b": 6.096, "c": 6.067, "beta": 115.02}, "sites": [["Ag", "4c", 0.2481, 0, 0.2837], ["Cd", "2a", 0, 0.5347, 0], ["Ge", "2b", 0, 0.0522, 0.5], ["Te", "4c", 0.1307, 0.7986, 0.8459], ["Se", "4c", 0.114, 0.2608, 0.3693]], "relaxed_in": "r²SCAN+rVV10", "starting_structure": "a calculated one from the Open Quantum Materials Database"}, "values": {"electron_frohlich_coupling": 0.16, "electron_polaron_binding_meV": 2.9, "electron_polaron_mass_m_e": 0.073, "hole_frohlich_coupling": null, "hole_polaron_binding_meV": null, "hole_polaron_mass_m_e": null, "mean_longitudinal_polar_phonon_meV": 18}, "ground_state": {"method": "r²SCAN+rVV10", "program": "dft", "energy_above_hull_meV_per_atom": 34, "magnetic_order": "none"}, "notes_on_the_results": {"notes": ["ε∞ is 10.40 and ε₀ is 13.3, and 1/ε∞ − 1/ε₀, as a mean over directions, is 0.0212. The longitudinal polar modes that screen most lie between 7 and 33 meV. One mean stands for them only roughly.", "Electrons, at Γ: the conductivity mass is 0.071, and α uses ⟨√m⟩² = 0.071. Summed over the polar modes, α is 0.16, and with a mean phonon of 18 meV the length √(ħ/2mω) is 53.9 Å. The polaron is bound by 2.9 meV, and its mass is 0.073.", "Holes, at Γ: the conductivity mass is 0.55, and α uses ⟨√m⟩² = 0.76. Summed over the polar modes, α is 0.53, and with a mean phonon of 18 meV the length √(ħ/2mω) is 16.5 Å. The polaron is bound by 9.8 meV, and its mass is 0.62. With the band's anisotropy, the coupling is taken to add to the polaron's mass as α = 0.68 would in a round band. By direction and band, the masses run from about 0.48 to 2.1 or more, so one mass stands for them only roughly. Another valley at a point near k = (0.01, 0.46, −0.5), 0.14 eV further from the gap, is left out. None of these numbers for the holes counts as a value, since their band is so far from a parabola that the fitted conductivity mass may be far too light.", "With so narrow a calculated gap, ε∞ and a light band's mass can be far off, and the polarons' values with them.", "Spin–orbit coupling may invert the bands, and these values, which leave it out, could then be far off."]}, "run_times": {"this_property": ["r²SCAN+rVV10 finite-difference Γ-point phonons with their ground state (8 atoms, 180 k-points): 2.5 min on 16 vCPUs (AMD EPYC).", "r²SCAN DFPT permittivity and Born charges with their ground state (8 atoms, 180 k-points, further k-points of its own for the field's response): 3.5 min on 16 vCPUs (AMD EPYC).", "r²SCAN+rVV10 single point with band energies (8 atoms, 96 k-points, bands at 105 k-points): 12 s on 16 vCPUs (AMD EPYC).", "r²SCAN+rVV10 single point with band energies, 3 runs (8 atoms, 96 k-points, bands at 15 k-points): 12 to 19 s each on 4 vCPUs (AMD EPYC), summing to 46 s.", "Together these used 1.7 vCPU-hours."]}}